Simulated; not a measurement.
{"material": "Ru3Sn7", "space_group": "Im-3m (229)", "method": "Plane-wave PAW DFT in our DFT code, on a perfect, fully ordered crystal, which may really be disordered, or stable only at another pressure or temperature. The main method, r²SCAN, relaxed it at 0 K within its space group, and searched its primitive cell for a lower electronic or magnetic state. Its Fermi surface is in r²SCAN, PBEsol, LAK (the meta-GGA of Lebeda, Aschebrock and Kümmel), HSE06 and r²SCAN with spin–orbit coupling, all from that structure and any moments, with no further search. Spin–orbit coupling is left out unless it's named. The interpolated bands were cut into sheets at a row of energies, for a thermal mean at 295 K, and Chambers's formula was summed over the electrons' semiclassical orbits on them, without magnetic breakdown. Except in any section on phonons, the scattering isn't calculated. Every state is assumed to have either the same mean free path λ or the same relaxation time, whose size then cancels from the weak-field Hall coefficient. In r²SCAN, PBEsol, LAK, HSE06 and r²SCAN with spin–orbit coupling the sheets are the program's coarser ones, since the run with the usual ones failed. The Hall tensors for assumed scattering in r²SCAN, PBEsol, LAK, HSE06 and r²SCAN with spin–orbit coupling, at 295 K, and any bands' parts of them, come instead from further runs, in which our own code summed the weak-field limit of Chambers's formula over the sheets' triangles, with no orbits. Those sheets were cut at the usual accuracy, though in PBEsol, LAK, HSE06 and r²SCAN with spin–orbit coupling without the program's optional refinement.", "definitions": "The Hall tensor R is that of E = (R B) × J, and is negative for electrons. Its mean is a third of its trace. The Hall density is 1/|eR|, from that mean, and counts the carriers only for a single round pocket. ρλ is the resistivity times an equal path, and its mean is that of the mean conductivity. The Hall mobility is the size of the mean R over the mean resistivity, so in an anisotropic metal it mixes directions. It's left out where the anisotropy is extreme, or puts it above the mobility for every choice of axes. The ballistic conductance is per area of the named plane. x lies along a, y in the plane of a and b, and z at right angles to both.", "tests": "Our tests, as shares of a Hall tensor's largest component (or of 0.5e-10 m³/C, if that is more), for assumed scattering: in the main method, finer meshes and sheets moved about 4,000 metals' tensors at 0 K by a median 0.3%, about one in 100 by over 10%, and the worst by 56%. Our own sum over the triangles stands in for the orbits where the usual sheets failed, where ρλ differs over tenfold between directions, or where the tensors at 0 and 295 K lie very far apart. In PBEsol, VASP with BoltzTraP2 repeated 131 cells of up to 8 atoms within a median 2.5% for equal paths and 5% for equal times, though a tenth were over about 20% off, and the worst 73%. The finer settings moved the mean transverse magnetoresistance at 100 T nm by a median 0.3% of itself and up to 20%, where it's over 0.001%. HSE06's k-mesh is twice as coarse as the others', and neither it nor the phonons' meshes were tested.", "lab_check": "Our Hall coefficients missed their lab check, which was fixed beforehand for equal paths. In 15 nonmagnetic compounds at room temperature, two of them silicides and none an aluminide, the main method's differed from the measured ones by a median 59%, with one sign wrong, and 5 of 14 elements' signs were wrong too. For equal times the compounds' differed by 57%, with no sign wrong. With the phonons' own scattering they differed by 39%, with no sign wrong, in the 14 that gave a value. Most of the measurements are of films or were read off figures, and three doubtful ones were left out. Other studies of three of our worst misses, which we looked for only afterwards, differ from those used by up to tenfold and lie nearer to ours, so these figures may overstate our errors up to twofold.", "series": ["The Ru–Sn system: Hall coefficients", "Crystals in Im-3m with 6+8 Sn and 6 X in the primitive cell: Hall coefficients"], "doubts": ["Some of these results are doubtful; see the notes after them."], "with_the_phonons'_scattering": "Its phonons weren't calculated, so its stability is unchecked too.", "Hall_coefficient_at_295_K_for_assumed_scattering_1e-10_m3_C": {"r²SCAN": {"equal_mean_free_paths": 10.2, "equal_relaxation_times": 9.22}, "PBEsol": {"equal_mean_free_paths": 11.5, "equal_relaxation_times": 9.99}, "LAK": {"equal_mean_free_paths": 7.22, "equal_relaxation_times": 7.22}, "HSE06": {"equal_mean_free_paths": 9.22, "equal_relaxation_times": 8.8}, "r²SCAN with spin–orbit coupling": {"equal_mean_free_paths": 10.9, "equal_relaxation_times": 10.7}}, "its_mean_for_equal_paths": {"sign": "All 5 methods with a value have it positive, though they share that assumption.", "range_across_methods_1e-10_m3_C": 4.28, "as_percent_of_their_mean_size": 44.0}, "from_that_mean": {"r²SCAN": {"sign": "as of holes", "Hall_density_1e22_per_cm3": 0.615, "Hall_density_per_atom": 0.127, "Hall_mobility_for_each_nm_of_path_cm2_V_s": 3.97}, "PBEsol": {"sign": "as of holes", "Hall_density_1e22_per_cm3": 0.541, "Hall_density_per_atom": 0.112, "Hall_mobility_for_each_nm_of_path_cm2_V_s": 4.54}, "LAK": {"sign": "as of holes", "Hall_density_1e22_per_cm3": 0.864, "Hall_density_per_atom": 0.179, "Hall_mobility_for_each_nm_of_path_cm2_V_s": 2.8}, "HSE06": {"sign": "as of holes", "Hall_density_1e22_per_cm3": 0.677, "Hall_density_per_atom": 0.14, "Hall_mobility_for_each_nm_of_path_cm2_V_s": 3.59}, "r²SCAN with spin–orbit coupling": {"sign": "as of holes", "Hall_density_1e22_per_cm3": 0.575, "Hall_density_per_atom": 0.119, "Hall_mobility_for_each_nm_of_path_cm2_V_s": 3.89}}, "by_band_in_r²SCAN_for_equal_paths": {"about": "The bands near the Fermi level, upwards in energy, but for those with next to no part. Two that a screw axis sticks together on a face of the zone count as one.", "bands": [{"percent_of_the_conductivity": 0.0, "part_of_the_mean_Hall_coefficient_1e-10_m3_C": 0.013}, {"percent_of_the_conductivity": 8.9, "part_of_the_mean_Hall_coefficient_1e-10_m3_C": 3.57}, {"percent_of_the_conductivity": 55.4, "part_of_the_mean_Hall_coefficient_1e-10_m3_C": 9.66}, {"percent_of_the_conductivity": 35.3, "part_of_the_mean_Hall_coefficient_1e-10_m3_C": -2.7}, {"percent_of_the_conductivity": 0.2, "part_of_the_mean_Hall_coefficient_1e-10_m3_C": -0.201}, {"percent_of_the_conductivity": 0.2, "part_of_the_mean_Hall_coefficient_1e-10_m3_C": -0.19}]}, "magnetoresistance": {"about": "The rise of the resistivity in a field, in % and to no finer than 0.001, for equal paths. It depends only on the field times the path. A mean is over fields and currents along x, y and z. These values have no lab check.", "transverse_mean": {"r²SCAN": {"100 T nm": 5.1, "1000 T nm": 120.0}, "PBEsol": {"100 T nm": 5.4, "1000 T nm": 120.0}, "LAK": {"100 T nm": 4.5, "1000 T nm": 110.0}, "HSE06": {"100 T nm": 4.7, "1000 T nm": 110.0}, "r²SCAN with spin–orbit coupling": {"100 T nm": 4.2, "1000 T nm": 110.0}}, "longitudinal_mean": {"r²SCAN": {"100 T nm": 3.2, "1000 T nm": 39.0}, "PBEsol": {"100 T nm": 3.3, "1000 T nm": 39.0}, "LAK": {"100 T nm": 2.9, "1000 T nm": 40.0}, "HSE06": {"100 T nm": 3.0, "1000 T nm": 37.0}, "r²SCAN with spin–orbit coupling": {"100 T nm": 2.5, "1000 T nm": 36.0}}}, "Fermi_surface": {"r²SCAN": {"rho_lambda_1e-16_ohm_m2": 25.6, "mean_speed_1e5_m_s": 4.19, "ballistic_conductance_1e15_S_m2": {"(001)": 0.294, "(110)": 0.289, "(111)": 0.291}}, "PBEsol": {"rho_lambda_1e-16_ohm_m2": 25.4, "mean_speed_1e5_m_s": 4.03, "ballistic_conductance_1e15_S_m2": {"(001)": 0.296, "(110)": 0.291, "(111)": 0.292}}, "LAK": {"rho_lambda_1e-16_ohm_m2": 25.8, "mean_speed_1e5_m_s": 4.15, "ballistic_conductance_1e15_S_m2": {"(001)": 0.291, "(110)": 0.286, "(111)": 0.289}}, "HSE06": {"rho_lambda_1e-16_ohm_m2": 25.7, "mean_speed_1e5_m_s": 5.03, "ballistic_conductance_1e15_S_m2": {"(001)": 0.291, "(110)": 0.287, "(111)": 0.291}}, "r²SCAN with spin–orbit coupling": {"rho_lambda_1e-16_ohm_m2": 27.9, "mean_speed_1e5_m_s": 3.88, "ballistic_conductance_1e15_S_m2": {"(001)": 0.268, "(110)": 0.264, "(111)": 0.268}}}, "at_0_K": {"Hall_coefficient_1e-10_m3_C": {"r²SCAN": {"equal_mean_free_paths": 9.76, "equal_relaxation_times": 8.66}}, "largest_change_of_a_component_with_finer_meshes_and_sheets_in_r²SCAN": {"equal_mean_free_paths": {"1e-10_m3_C": 0.02, "percent_of_the_largest_component": 0.2}, "equal_relaxation_times": {"1e-10_m3_C": 0.01, "percent_of_the_largest_component": 0.1}}}, "copper_calculated_likewise": {"Hall_coefficient_at_295_K_1e-10_m3_C": {"with_the_phonons'_scattering": {"r²SCAN": -0.399, "PBEsol": -0.389, "RPBE": -0.477}, "equal_mean_free_paths": {"r²SCAN": -0.357, "PBEsol": -0.358, "LAK": -0.35, "HSE06": -0.375}, "equal_relaxation_times": {"r²SCAN": -0.452, "PBEsol": -0.453, "LAK": -0.444, "HSE06": -0.472}}, "transverse_magnetoresistance_at_100_T_nm_percent": {"r²SCAN": 0.027, "PBEsol": 0.027, "LAK": 0.027, "HSE06": 0.028}}, "structure_in_r²SCAN": {"conventional_cell": {"lengths_A": [9.396, 9.396, 9.396], "angles_deg": [90.0, 90.0, 90.0]}, "primitive_vectors_A": [[-4.698, 4.698, 4.698], [4.698, -4.698, 4.698], [4.698, 4.698, -4.698]], "fractional_sites": [["Ru", 0.0, 0.3448, 0.3448], ["Ru", 0.0, 0.6552, 0.6552], ["Ru", 0.3448, 0.0, 0.3448], ["Ru", 0.6552, 0.0, 0.6552], ["Ru", 0.3448, 0.3448, 0.0], ["Ru", 0.6552, 0.6552, 0.0], ["Sn", 0.5, 0.75, 0.25], ["Sn", 0.5, 0.25, 0.75], ["Sn", 0.25, 0.5, 0.75], ["Sn", 0.75, 0.5, 0.25], ["Sn", 0.75, 0.25, 0.5], ["Sn", 0.25, 0.75, 0.5], ["Sn", 0.3214, 0.3214, 0.3214], ["Sn", 0.0, 0.0, 0.6786], ["Sn", 0.0, 0.6786, 0.0], ["Sn", 0.6786, 0.0, 0.0], ["Sn", 0.0, 0.0, 0.3214], ["Sn", 0.6786, 0.6786, 0.6786], ["Sn", 0.0, 0.3214, 0.0], ["Sn", 0.3214, 0.0, 0.0]]}, "notes_on_the_results": {"doubts": ["In HSE06 the program warned of a possible lower state, with a gap or unpaired spins, though true metals can get that warning too. None was searched for."]}, "run_times": ["r²SCAN relaxation of the crystal, with a search for lower electronic states, in our DFT code (20 atoms): 187 s on 32 vCPUs (Intel Xeon).", "r²SCAN Fermi sheets at 295 K, with their orbits in a magnetic field, in our DFT code, in which at least one calculation stopped for want of memory: 113 s on 16 vCPUs (Intel Xeon).", "r²SCAN Fermi sheets at 295 K, with their orbits in a magnetic field, in our DFT code (20 atoms): 270 s on 16 vCPUs (Intel Xeon).", "r²SCAN Fermi sheets at 0 K, with their orbits in a magnetic field, in our DFT code, 2 runs (20 atoms): 50 to 80 s each on 16 vCPUs (Intel Xeon).", "PBEsol Fermi sheets at 295 K, with their orbits in a magnetic field, in our DFT code, in which at least one calculation stopped for want of memory: 97 s on 16 vCPUs (Intel Xeon).", "PBEsol Fermi sheets at 295 K, with their orbits in a magnetic field, in our DFT code (20 atoms): 234 s on 16 vCPUs (AMD EPYC 9755).", "LAK Fermi sheets at 295 K, with their orbits in a magnetic field, in our DFT code, in which at least one calculation stopped for want of memory: 162 s on 16 vCPUs (Intel Xeon).", "LAK Fermi sheets at 295 K, with their orbits in a magnetic field, in our DFT code (20 atoms): 133 s on 16 vCPUs (AMD EPYC 9755).", "HSE06 Fermi sheets at 295 K, with their orbits in a magnetic field, in our DFT code, in which at least one calculation stopped for want of memory: 333 s on 16 vCPUs (AMD EPYC 9755).", "HSE06 Fermi sheets at 295 K, with their orbits in a magnetic field, in our DFT code (20 atoms): 124 s on 16 vCPUs (Intel Xeon).", "r²SCAN with spin–orbit coupling Fermi sheets at 295 K, with their orbits in a magnetic field, in our DFT code, in which at least one calculation stopped for want of memory: 340 s on 16 vCPUs (AMD EPYC).", "r²SCAN with spin–orbit coupling Fermi sheets at 295 K, with their orbits in a magnetic field, in our DFT code (20 atoms): 159 s on 16 vCPUs (AMD EPYC 9755).", "r²SCAN Fermi sheets at 295 K, for the sum over their triangles, in our DFT code, in which at least one calculation stopped for want of memory, 2 runs: 59 to 63 s each on 16 vCPUs (AMD EPYC).", "r²SCAN Fermi sheets at 295 K, for the sum over their triangles, in our DFT code, 2 runs (20 atoms): 41 to 191 s each on 32 vCPUs (AMD EPYC).", "PBEsol Fermi sheets at 295 K, for the sum over their triangles, in our DFT code, in which at least one calculation stopped for want of memory: 66 s on 16 vCPUs (AMD EPYC).", "PBEsol Fermi sheets at 295 K, for the sum over their triangles, in our DFT code (20 atoms): 455 s on 32 vCPUs (Intel Xeon).", "LAK Fermi sheets at 295 K, for the sum over their triangles, in our DFT code (20 atoms): 241 s on 16 vCPUs (Intel Xeon).", "HSE06 Fermi sheets at 295 K, for the sum over their triangles, in our DFT code (20 atoms): 159 s on 16 vCPUs (AMD EPYC).", "r²SCAN with spin–orbit coupling Fermi sheets at 295 K, for the sum over their triangles, in our DFT code, in which at least one calculation stopped for want of memory: 311 s on 16 vCPUs (Intel Xeon).", "r²SCAN with spin–orbit coupling Fermi sheets at 295 K, for the sum over their triangles, in our DFT code (20 atoms): 144 s on 32 vCPUs (AMD EPYC)."]}